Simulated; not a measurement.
{"formula": "K2AgSb3O9", "space_group": "Pn-3", "property": "point defect", "of": {"defect": "Ag on Sb's site"}, "method": {"name": "r²SCAN supercell at one k-point, searched from several starting structures in PBEsol, corrected for its size, and set against HSE06's band edges", "program": "VASP 6.6.1, with our DFT code for the band edges and the permittivity, and pydefect 0.10.1 for the correction"}, "notes": ["The band edges are HSE06's, by our DFT code, 2.9 eV apart. Aligned by the mean electrostatic potential, HSE06's valence-band top lies 0.93 eV below r²SCAN's, and its conduction-band bottom 0.31 eV above r²SCAN's, whose gap is 1.67 eV with the supercell's settings. These values leave out spin–orbit coupling, which narrows the ground state's gap by 0.10 eV. Unless it is said below, a deep level stays put while those edges move, so its depth changes by that edge's shift.", "Each charge's spin was chosen at a k-point that splits degenerate levels, and in PBEsol unless another came close there, so a higher one may be the true one. Only the nearest neighbours are listed, so longer bonds may be left out.", "The remaining notes are on the crystal's structure and ground state.", "r²SCAN puts Cu's and Ag's filled d levels too high, so such a compound's gap is typically 0.8 to 1.5 eV too narrow, and can close.", "With spin–orbit coupling a gap in r²SCAN is usually too narrow, so it needn't be nearer the real one than the gap without."], "caution": "Some of these results are doubtful; see the notes after them.", "values": {"stable_charges": null, "transition_levels": null, "formation_energy_with_fermi_level_at_valence_band_top_eV": null, "formation_energy_with_fermi_level_in_mid_gap_eV": null}, "structure": {"origin_choice": 2, "cell": {"a": 9.528}, "sites": [["K", "8e", 0.3976, 0.3976, 0.3976], ["Ag", "4b", 0, 0, 0], ["Sb", "12g", 0.0912, 0.75, 0.25], ["O", "12f", 0.612, 0.25, 0.25], ["O", "24h", 0.0393, 0.0897, 0.7506]], "relaxed_in": "r²SCAN", "starting_structure": "a guess, made by putting other elements into another crystal's structure, and relaxing or resizing it with learned potentials"}, "ground_state": {"method": "r²SCAN", "program": "our DFT code", "energy_above_hull_meV_per_atom": 0, "magnetic_order": "none"}, "notes_on_the_results": {"notes": ["Charges from 0 to −4 were calculated, in a supercell of 60 atoms whose images lie 9.5 Å apart. There, at one mean-value k-point, away from Γ, VASP relaxed 17 defect structures with PBEsol, and then, with r²SCAN, the best at each charge that the defect held. A relaxation stops, often at its first step in the second functional, once it is predicted to gain under 4 meV more in the first or 8 meV in the second, and that gain is counted. One that runs out of steps may have up to 50 meV left. The size correction (after Kumagai and Oba) uses a static permittivity of 9.4.", "The defect's levels aren't settled, since at a charge of 0 a run didn't finish or didn't settle.", "The study goes on without counting those runs of the defect, so none of the numbers below is settled. As the Fermi level rises through the gap, the defect's charge goes from 0 to −1, then −2. (0/−1) lies 1.59 eV above the valence-band top and 1.33 eV below the conduction-band bottom. (−1/−2) lies 2.44 eV above the valence-band top and 0.48 eV below the conduction-band bottom.", "At a charge of −2, it has 5 O at 1.99 to 2.43 Å, where Sb had 6 O at 1.97 to 2.01 Å (of which 1 O is now 2.56 Å away), and one Ag atom has moved 0.8 Å off its site. At a charge of −1, with one unpaired electron and 76% of the atoms' spin on one Ag and two O, it has 6 O at 2.00 to 2.22 Å, where Sb had 6 O at 1.97 to 2.01 Å. At a charge of 0, it has 6 O at 2.01 to 2.05 Å, where Sb had 6 O at 1.97 to 2.01 Å.", "Formation energy, not settled: 4.90 eV with the Fermi level in mid-gap (4.90 eV at the valence-band top and 3.10 eV at the conduction-band bottom), under the conditions of growth that favour the defect most, with chemical potentials, counted from the elements at 0 K, of 0.00 eV for Ag and −2.51 eV for Sb, in equilibrium with elemental Ag, O₂ gas at 1000 K and 1 bar and solid KSbO₃ from the Materials Project. Under the conditions that favour it least, it costs 0.14 eV more.", "At a charge of −1 the defect can capture a hole from the valence-band top, which frees 1.59 eV. Its luminescence isn't settled, since its levels aren't, so these numbers are only for information. The atoms then move, by 3.7 amu^½ Å in mass-weighted distance, and give 0.65 eV to phonons, so the emission peaks at 0.94 eV. Of that relaxation, 0.28 eV is the correction for the cell's size, mostly for the ions' polarisation beyond it. The motion and its forces are only those within the cell. By the forces that set off that motion, the phonons' mean energy is 42 meV, and so the Huang–Rhys factor is 16. That makes the band 0.39 eV wide at half its height in the cold, and 0.48 eV at 300 K. The two states' parabolas cross 0.34 eV up, which is the classical barrier to capture without light. Any error in HSE06's gap passes into these energies.", "At a charge of 0 at least one starting structure didn't settle, or rearranged the whole cell, and is left out. Where Ag has a partly filled d or f shell, its levels are less sure, since r²SCAN misplaces such a shell. No run was made at a positive charge, since the search stops where PBEsol shows no level of the defect's own for more holes, so such a state isn't ruled out. Not every starting structure settled in the search for a distortion that traps a hole at a charge of −2, so a lower state at a charge of −1 may have been missed.", "These further numbers aren't settled. At a charge of −1 the search for a trapped hole found one that is bound by 2.10 eV, but its level reached the gap's other edge, where this method can't follow it. The distortion that traps the hole costs 0.66 eV, so that its light would peak at 0.15 eV.", "The remaining notes are on the crystal's structure and ground state.", "The ground state's band edges weren't searched for again with spin–orbit coupling, so its gap with that may be too wide."], "on_the_method": {"known_error": "This sort of defect wasn't checked systematically, but donors' levels deeper than 0.1 eV were 0.4 eV from measured ones on average, and anion vacancies' 0.6 eV; formation energies were 0.5 eV off for Schottky and Frenkel pairs, nearly all in halides, and a like calculation of neutral oxygen vacancies was 0.8 eV off."}}, "run_times": {"this_property": ["Our DFT code, r²SCAN single point (60 atoms, 3×3×3 k-mesh): 11 s on 16 vCPUs (Intel Xeon).", "Our DFT code, HSE06 single point (60 atoms, 2×2×2 k-mesh): 3.0 min on 32 vCPUs (Intel Xeon).", "Our DFT code, r²SCAN single point with band energies (60 atoms, 3×3×3 k-mesh, bands at 4 k-points): 13 s on 16 vCPUs (Intel Xeon).", "Our DFT code, r²SCAN DFPT Γ-point phonons, permittivity and Born charges with their ground state (60 atoms, 3×3×3 k-mesh, further k-points of its own for the field's response): 6.6 min on 16 vCPUs (Intel Xeon).", "pydefect, finite-size charge corrections, 30 runs: 1 to 3 s each on 4 vCPUs, summing to 61 s.", "Its runs, timed or not, include those on the perfect crystal, and any on an element, but not those behind its hull of competing phases."]}}